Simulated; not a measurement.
{"formula": "SiC", "space_group": "F-43m", "property": "a dopant's or impurity's charge states, levels and formation energy", "of": {"defect": "Au on Si's site"}, "series": ["Guests on Si's site in SiC (F-43m)", "Au on Si's site in different crystals"], "results": {"r²SCAN": {"method": {"name": "r²SCAN supercell at one k-point, searched from several starting structures in PBEsol, corrected for its size, and set against HSE06's band edges, with the energies of the states that are stable or nearly so from a larger supercell of 144 atoms", "program": "VASP 6.6.1 for the supercells and the alignment of the band edges, and our DFT code for the host's permittivities, gap in HSE06 and competing phases, with our own scripts for the search, the relaxations and the size correction", "known_error": "As it's run here, against 33 measured levels of 4d and 5d metals on a site (21 in Si or Ge), this method was 0.18 eV off on average, or 14% of the gap (35% at worst), and mostly too high, where guessing mid-gap is 26% off. Any that it didn't find in the gap (5) count as at its edge. That passed our mark. The tests of the method as it's run here weren't blind: the calculation, and our rules for which values count, were refined after results on those cases had been seen, though nothing was fitted to them. Formation energies were checked only for 8 interstitial 3d metals in Si, and were 0.43 eV (16%) from measured ones on average, and mostly too low.", "formation_energies": "They are VASP's, all raised by 0.01 eV, which is our DFT code's difference from it on single points at a charge of 0, each with its own elements. That is because VASP's PAW files here are lighter."}, "values": {"host_band_gap_in_HSE06_eV": 2.23, "stable_charges": [1, 0, -1], "further_charges_may_be_stable": true, "transition_levels": [{"charges": "+1/0", "above_valence_band_eV": 0.83, "below_conduction_band_eV": 1.4}, {"charges": "0/-1", "above_valence_band_eV": 1.84, "below_conduction_band_eV": 0.38}], "formation_energy_with_fermi_level_at_valence_band_top_eV": {"+1": 5.05, "0": 5.87, "-1": 7.72, "-2": 10.08, "-3": 12.96}, "formation_energy_with_fermi_level_in_mid_gap_eV": 5.87, "growth_for_these_energies": {"favours_the_defect": "most", "chemical_potentials_from_elements_at_0_K_eV": {"Au": 0.0, "Si": -0.59}, "in_equilibrium_with": ["elemental Au", "elemental C"]}, "unpaired_electrons": {"+1": 2, "0": 3, "-1": 2}, "capture_of_a_carrier": {"charge_before": 1, "captures": "electron", "zero_phonon_line_eV": 1.4, "relaxation_energy_eV": 0.21, "mean_phonon_energy_meV": 86, "huang_rhys_factor": 2.4, "classical_barrier_to_nonradiative_capture_eV": 1.71, "emission_peak_if_radiative_eV": 1.19, "emission_width_at_300_K_eV": 0.33}}, "bader_charges": {"method": "Bader's partition of r²SCAN's density in our DFT code, on VASP's structures and spins, in units of e. They are usually much smaller than formal charges.", "by_the_cell's_charge": {"+2": {"guest": 0.39, "atom_that_it_replaces": 2.89, "nearest_neighbours": [{"element": "C", "count": 4, "mean_charge": -2.1, "in_the_perfect_crystal": -2.89}]}, "+1": {"guest": 0.33, "atom_that_it_replaces": 2.89, "nearest_neighbours": [{"element": "C", "count": 4, "mean_charge": -2.21, "in_the_perfect_crystal": -2.89}]}, "0": {"guest": 0.25, "atom_that_it_replaces": 2.89, "nearest_neighbours": [{"element": "C", "count": 4, "mean_charge": -2.31, "in_the_perfect_crystal": -2.89}]}, "−1": {"guest": 0.17, "atom_that_it_replaces": 2.89, "nearest_neighbours": [{"element": "C", "count": 4, "mean_charge": -2.43, "in_the_perfect_crystal": -2.89}]}}}, "second_code": {"method": "Our DFT code repeated the stable states in r²SCAN as single points on VASP's structures and spins, with its own PAW files and its own energies of the elements. It then searched each for a lower electronic state, with the spin free and the atoms held. The structures, the band edges, any change in a larger supercell and any hydrogen-like estimate are taken from the first calculation, so those aren't checked.", "levels_above_valence_band": {"(+1/0)": {"VASP_eV": 0.83, "dft_eV": 0.83, "difference_as_percent_of_the_gap": 0.2}, "(0/−1)": {"VASP_eV": 1.84, "dft_eV": 1.83, "difference_as_percent_of_the_gap": -0.4}}, "formation_energy_from_the_elements_in_mid_gap": {"VASP_eV": 6.45, "dft_eV": 6.46, "difference_as_percent": 0.2}, "search_by_charge": {"+2": "It found no state more than 0.05 eV lower.", "+1": "It found no state more than 0.05 eV lower.", "0": "It found no state more than 0.05 eV lower.", "−1": "It found no state more than 0.05 eV lower."}}}, "HSE06": {"method": {"name": "HSE06 supercell at one k-point, with the atoms relaxed from where r²SCAN left them after a search in PBEsol, and from its own state with a further hole, and corrected for its size, with r²SCAN's changes of energy in a larger supercell of 144 atoms", "program": "Our DFT code, after the semilocal runs in VASP 6.6.1, with our own scripts for the search, the relaxations and the size correction", "known_error": "As it's run here, against 33 measured levels of 4d and 5d metals on a site (21 in Si or Ge), this method was 0.12 eV off on average, or 10% of the gap (32% at worst), and mostly too high, where guessing mid-gap is 26% off. Any that it didn't find in the gap (6) count as at its edge. That passed our mark. The tests of the method as it's run here weren't blind: the calculation, and our rules for which values count, were refined after results on those cases had been seen, though nothing was fitted to them."}, "values": {"host_band_gap_eV": 2.23, "stable_charges": [2, 1, 0, -1, -2], "transition_levels": [{"charges": "+2/+1", "above_valence_band_eV": 0.08, "below_conduction_band_eV": 2.15}, {"charges": "+1/0", "above_valence_band_eV": 0.58, "below_conduction_band_eV": 1.65}, {"charges": "0/-1", "above_valence_band_eV": 1.64, "below_conduction_band_eV": 0.59}, {"charges": "-1/-2", "above_valence_band_eV": 2.18, "below_conduction_band_eV": 0.04}], "capture_of_a_carrier": {"charge_before": -1, "captures": "hole", "zero_phonon_line_eV": 1.64, "relaxation_energy_eV": 0.25, "mean_phonon_energy_meV": 81, "huang_rhys_factor": 3.0, "classical_barrier_to_nonradiative_capture_eV": 1.97, "emission_peak_if_radiative_eV": 1.39, "emission_width_at_300_K_eV": 0.35}}}, "DD-RSH-CAM": {"method": {"name": "DD-RSH-CAM supercell at one k-point, with the atoms relaxed from where r²SCAN left them after a search in PBEsol, and from its own state with a further hole, and corrected for its size, with r²SCAN's changes of energy in a larger supercell of 144 atoms", "program": "Our DFT code, after the semilocal runs in VASP 6.6.1, with our own scripts for the search, the relaxations and the size correction", "known_error": "As it's run here, against 31 measured levels of 4d and 5d metals on a site (21 in Si or Ge), this method was 0.17 eV off on average, or 13% of the gap (32% at worst), and mostly too high, where guessing mid-gap is 25% off. Any that it didn't find in the gap (6) count as at its edge. That passed our mark. It gave no value for 2 more. The tests of the method as it's run here weren't blind: the calculation, and our rules for which values count, were refined after results on those cases had been seen, though nothing was fitted to them."}, "values": {"host_band_gap_eV": 2.44, "stable_charges": [2, 1, 0, -1, -2], "transition_levels": [{"charges": "+2/+1", "above_valence_band_eV": 0.22, "below_conduction_band_eV": 2.22}, {"charges": "+1/0", "above_valence_band_eV": 0.72, "below_conduction_band_eV": 1.72}, {"charges": "0/-1", "above_valence_band_eV": 1.83, "below_conduction_band_eV": 0.61}, {"charges": "-1/-2", "above_valence_band_eV": 2.36, "below_conduction_band_eV": 0.09}], "capture_of_a_carrier": {"charge_before": 1, "captures": "electron", "zero_phonon_line_eV": 1.72, "relaxation_energy_eV": 0.23, "mean_phonon_energy_meV": 81, "huang_rhys_factor": 2.9, "classical_barrier_to_nonradiative_capture_eV": 2.37, "emission_peak_if_radiative_eV": 1.49, "emission_width_at_300_K_eV": 0.34}}}}, "agreement": "The functionals r²SCAN, HSE06 and DD-RSH-CAM agree that this defect can turn positive (a donor level) or negative (an acceptor level), but not on its charges: in r²SCAN it is stable at a charge of +1, 0 and −1; in HSE06 and DD-RSH-CAM at +2, +1, 0, −1 and −2. A level counts here however deep it is, and needn't dope the crystal. In r²SCAN a state at a disputed charge isn't counted, so that difference may not be real. Further charges may be stable in r²SCAN. Of the levels that can be compared, (+1/0) differs most: r²SCAN, HSE06 and DD-RSH-CAM put it 37%, 26% and 30% of the way up their gaps, and differ by 11% of the gap. These results aren't independent: the hybrids start from r²SCAN's structures and spins, from each other's, or from their own with a further hole, and try no other charge, and r²SCAN takes HSE06's band edges.", "formation_energy_from_the_elements_in_mid_gap": {"about": "The guest comes from its element at 0 K, and any atom that it replaces returns to its own, so no compound limits their chemical potentials. The Fermi level is in the middle of HSE06's gap, and each method has its own lowest charge there. The elements have r²SCAN's structures and magnetic orders in each method, but for weak moments and moves worth under 0.05 eV, and any change that r²SCAN found in a larger supercell is added in each, unless the notes on HSE06 say otherwise. Unless it's noted otherwise, the r²SCAN and rev-vdW-DF2 values are VASP's, shifted by our DFT code's difference from it on single points in r²SCAN. The HSE06 value comes from the same code and supercells as its levels, with no dispersion forces. The rev-vdW-DF2 value comes from single points in VASP on r²SCAN's structures and spins, at each charge within 0.5 eV of the lowest in r²SCAN. HSE06's and rev-vdW-DF2's formation energies haven't been checked against measurements.", "r²SCAN": {"program": "VASP, shifted towards our DFT code", "charge": 0, "energy_eV": 6.46}, "HSE06": {"program": "our DFT code", "charge": 0, "energy_eV": 6.79, "by_charge_with_fermi_level_at_valence_band_top_eV": {"+2": 6.13, "+1": 6.21, "0": 6.79, "−1": 8.43, "−2": 10.61}}, "rev-vdW-DF2": {"program": "VASP, shifted towards our DFT code", "charge": 0, "energy_eV": 6.35}, "agreement": {"on_the_sign": "they agree", "spread_eV": 0.44, "spread_as_percent_of_the_mean_size": 7}}, "explaining_quantities": {"about": "These are for the first supercell, and the charges that came out stable, except those whose energy is only an estimate. Each functional relaxes from the last one's structure, and stops once it's predicted to gain under 8 meV more (16 in r²SCAN, after its first step), so distances may be a few hundredths of an Å off its own minimum, or still the last one's. One k-point can split bonds that should be equal, by as much as 6% for a soft centre in a narrow gap, and so a splitting of that size doesn't show a real distortion. A guest's move off its site may be false too. Orbitals are Kohn–Sham ones at the supercell's one k-point, which misses the band edges, and count from that functional's own valence-band top with no correction for the cell's charge, so they aren't transition levels. The nearest atoms needn't all be bonded.", "host_band_edges_on_r²SCAN's_structure_with_the_mean_potentials_aligned": {"r²SCAN": {"valence_band_top_eV": 0.0, "conduction_band_bottom_eV": 1.72}, "HSE06": {"valence_band_top_eV": -0.49, "conduction_band_bottom_eV": 1.74}}, "host_static_permittivity_in_r²SCAN_principal_values": [9.9, 9.9, 9.9], "r²SCAN": {"moments_and_shares": "within VASP's atomic spheres", "nearest_atoms_of_the_replaced_atom_Å": {"C": [1.89, 1.89, 1.89, 1.89]}, "by_charge": {"+2": {"is_settled": false, "nearest_atoms_Å": {"C": [2.09, 2.09, 2.1, 2.1]}, "guest_off_its_site_Å": 0.01, "largest_move_of_a_host_atom_Å": 0.22, "the_cell's_moment_μB": 1, "moment_on_the_guest_μB": 0.18, "highest_filled_orbital": {"eV": 0.07, "percent_on_the_guest": 30}, "lowest_empty_orbital": {"eV": 0.38, "percent_on_the_guest": 32}}, "+1": {"nearest_atoms_Å": {"C": [2.1, 2.11, 2.12, 2.12]}, "guest_off_its_site_Å": 0.01, "largest_move_of_a_host_atom_Å": 0.23, "the_cell's_moment_μB": 2, "moment_on_the_guest_μB": 0.36, "highest_filled_orbital": {"eV": 0.26, "percent_on_the_guest": 31}, "lowest_empty_orbital": {"eV": 0.54, "percent_on_the_guest": 30}}, "0": {"nearest_atoms_Å": {"C": [2.13, 2.13, 2.13, 2.14]}, "guest_off_its_site_Å": 0.01, "largest_move_of_a_host_atom_Å": 0.25, "the_cell's_moment_μB": 3, "moment_on_the_guest_μB": 0.54, "highest_filled_orbital": {"eV": 0.47, "percent_on_the_guest": 29}, "lowest_empty_orbital": {"eV": 1.25, "percent_on_the_guest": 35}}, "-1": {"nearest_atoms_Å": {"C": [2.13, 2.13, 2.14, 2.15]}, "guest_off_its_site_Å": 0.01, "largest_move_of_a_host_atom_Å": 0.26, "the_cell's_moment_μB": 2, "moment_on_the_guest_μB": 0.39, "highest_filled_orbital": {"eV": 1.13, "percent_on_the_guest": 36}, "lowest_empty_orbital": {"eV": 1.39, "percent_on_the_guest": 37}}}}, "HSE06": {"moments_and_shares": "Hirshfeld's and Voronoi's, in our DFT code", "nearest_atoms_of_the_replaced_atom_Å": {"C": [1.89, 1.89, 1.89, 1.89]}, "by_charge": {"+2": {"nearest_atoms_Å": {"C": [2.08, 2.08, 2.09, 2.1]}, "guest_off_its_site_Å": 0.02, "largest_move_of_a_host_atom_Å": 0.21, "the_cell's_moment_μB": 1, "moment_on_the_guest_μB": 0.22, "highest_filled_orbital": {"eV": 0.01, "percent_on_the_guest": 16}, "lowest_empty_orbital": {"eV": 0.88, "percent_on_the_guest": 20}}, "+1": {"nearest_atoms_Å": {"C": [2.09, 2.1, 2.1, 2.11]}, "guest_off_its_site_Å": 0.01, "largest_move_of_a_host_atom_Å": 0.22, "the_cell's_moment_μB": 2, "moment_on_the_guest_μB": 0.44, "highest_filled_orbital": {"eV": 0.23, "percent_on_the_guest": 17}, "lowest_empty_orbital": {"eV": 1.06, "percent_on_the_guest": 19}}, "0": {"nearest_atoms_Å": {"C": [2.12, 2.12, 2.12, 2.12]}, "guest_off_its_site_Å": 0.01, "largest_move_of_a_host_atom_Å": 0.24, "the_cell's_moment_μB": 3, "moment_on_the_guest_μB": 0.68, "highest_filled_orbital": {"eV": 0.45, "percent_on_the_guest": 17}, "lowest_empty_orbital": {"eV": 1.8, "percent_on_the_guest": 20}}, "-1": {"nearest_atoms_Å": {"C": [2.11, 2.11, 2.14, 2.14]}, "guest_off_its_site_Å": 0.05, "largest_move_of_a_host_atom_Å": 0.26, "the_cell's_moment_μB": 2, "moment_on_the_guest_μB": 0.48, "highest_filled_orbital": {"eV": 1.13, "percent_on_the_guest": 20}, "lowest_empty_orbital": {"eV": 2.0, "percent_on_the_guest": 21}}, "-2": {"nearest_atoms_Å": {"C": [2.13, 2.14, 2.14, 2.14]}, "guest_off_its_site_Å": 0.0, "largest_move_of_a_host_atom_Å": 0.26, "the_cell's_moment_μB": 1, "moment_on_the_guest_μB": 0.27, "highest_filled_orbital": {"eV": 1.31, "percent_on_the_guest": 20}, "lowest_empty_orbital": {"eV": 2.12, "percent_on_the_guest": 22}}}}, "DD-RSH-CAM": {"moments_and_shares": "Hirshfeld's and Voronoi's, in our DFT code", "nearest_atoms_of_the_replaced_atom_Å": {"C": [1.89, 1.89, 1.89, 1.89]}, "by_charge": {"+2": {"nearest_atoms_Å": {"C": [2.09, 2.09, 2.11, 2.11]}, "guest_off_its_site_Å": 0.02, "largest_move_of_a_host_atom_Å": 0.22, "the_cell's_moment_μB": 1, "moment_on_the_guest_μB": 0.2, "highest_filled_orbital": {"eV": 0.02, "percent_on_the_guest": 15}, "lowest_empty_orbital": {"eV": 1.2, "percent_on_the_guest": 18}}, "+1": {"nearest_atoms_Å": {"C": [2.1, 2.11, 2.12, 2.13]}, "guest_off_its_site_Å": 0.01, "largest_move_of_a_host_atom_Å": 0.24, "the_cell's_moment_μB": 2, "moment_on_the_guest_μB": 0.42, "highest_filled_orbital": {"eV": 0.22, "percent_on_the_guest": 16}, "lowest_empty_orbital": {"eV": 1.38, "percent_on_the_guest": 18}}, "0": {"nearest_atoms_Å": {"C": [2.13, 2.13, 2.13, 2.14]}, "guest_off_its_site_Å": 0.01, "largest_move_of_a_host_atom_Å": 0.25, "the_cell's_moment_μB": 3, "moment_on_the_guest_μB": 0.64, "highest_filled_orbital": {"eV": 0.42, "percent_on_the_guest": 16}, "lowest_empty_orbital": {"eV": 2.14, "percent_on_the_guest": 18}}, "-1": {"nearest_atoms_Å": {"C": [2.11, 2.12, 2.16, 2.16]}, "guest_off_its_site_Å": 0.06, "largest_move_of_a_host_atom_Å": 0.27, "the_cell's_moment_μB": 2, "moment_on_the_guest_μB": 0.46, "highest_filled_orbital": {"eV": 1.14, "percent_on_the_guest": 19}, "lowest_empty_orbital": {"eV": 2.32, "percent_on_the_guest": 20}}, "-2": {"nearest_atoms_Å": {"C": [2.14, 2.14, 2.15, 2.15]}, "guest_off_its_site_Å": 0.01, "largest_move_of_a_host_atom_Å": 0.27, "the_cell's_moment_μB": 1, "moment_on_the_guest_μB": 0.25, "highest_filled_orbital": {"eV": 1.33, "percent_on_the_guest": 19}, "lowest_empty_orbital": {"eV": 2.43, "percent_on_the_guest": 21}}}}}, "structure": {"host": {"relaxed_in": "r²SCAN", "relaxed_by": "our DFT code", "cell": {"a": 4.357}, "sites": [["Si", "4a", 0, 0, 0], ["C", "4c", 0.25, 0.25, 0.25]], "starting_structure": "a measured one from the Crystallography Open Database"}, "defect_in_r²SCAN": {"supercell_vectors_Å": [[0.0, -4.357, 8.713], [8.713, 0.0, 4.357], [-4.357, 8.713, 0.0]], "the_16_nearest_atoms_from_the_guest_by_charge_Å": {"+2, not settled": [["C", -1.23, -1.18, 1.22], ["C", 1.22, -1.17, -1.23], ["C", 1.22, 1.21, 1.21], ["C", -1.22, 1.21, -1.22], ["Si", 2.21, -2.2, 0.02], ["Si", 0.02, -2.2, 2.22], ["Si", -0.03, 2.21, 2.21], ["Si", -2.22, -2.2, -0.02], ["Si", -0.03, -2.2, -2.22], ["Si", 2.21, 2.21, -0.03], ["Si", 2.22, -0.03, 2.21], ["Si", -2.22, 2.21, 0.03], ["Si", 0.03, 2.21, -2.22], ["Si", -2.22, -0.03, -2.22], ["Si", -2.23, 0.03, 2.22], ["Si", 2.22, 0.03, -2.24]], "+1": [["C", 1.22, 1.23, 1.2], ["C", -1.22, 1.24, -1.2], ["C", 1.23, -1.23, -1.2], ["C", -1.23, -1.23, 1.22], ["Si", -2.21, -0.02, -2.2], ["Si", -0.02, 2.2, 2.2], ["Si", 2.21, -0.03, 2.2], ["Si", 2.21, 2.2, -0.03], ["Si", 0.02, 2.21, -2.21], ["Si", 2.21, -0.01, -2.21], ["Si", -2.22, 0.0, 2.2], ["Si", -0.02, -2.22, -2.2], ["Si", -2.22, 2.21, 0.02], ["Si", 0.0, -2.23, 2.21], ["Si", -2.22, -2.22, -0.01], ["Si", 2.21, -2.23, 0.01]], "0": [["C", 1.24, 1.23, 1.23], ["C", 1.22, -1.24, -1.23], ["C", -1.23, -1.24, 1.23], ["C", -1.24, 1.23, -1.23], ["Si", 2.2, 2.2, -0.01], ["Si", 0.0, 2.2, 2.2], ["Si", 2.2, -0.01, -2.21], ["Si", -2.21, 0.0, 2.2], ["Si", 0.0, 2.2, -2.21], ["Si", -2.21, 2.2, 0.0], ["Si", 2.21, -0.01, 2.21], ["Si", -2.21, -2.21, 0.0], ["Si", -0.01, -2.21, -2.2], ["Si", -2.21, -0.01, -2.21], ["Si", 2.2, -2.22, 0.0], ["Si", 0.0, -2.21, 2.21]], "-1": [["C", 1.26, -1.21, -1.22], ["C", -1.27, -1.2, 1.23], ["C", 1.26, 1.23, 1.22], ["C", -1.27, 1.24, -1.21], ["Si", 0.01, -2.17, -2.18], ["Si", -0.02, -2.17, 2.19], ["Si", -0.01, 2.19, -2.19], ["Si", 0.01, 2.2, 2.18], ["Si", -2.21, -2.18, 0.01], ["Si", 2.21, -2.18, -0.01], ["Si", 2.21, 0.01, 2.19], ["Si", -2.22, 0.02, -2.19], ["Si", 2.21, 0.0, -2.2], ["Si", 2.21, 2.2, 0.0], ["Si", -2.21, 0.01, 2.2], ["Si", -2.21, 2.21, 0.0]]}}}, "notes": {"on all the methods": ["Charges from +3 to −3 were calculated, in a supercell of 72 atoms whose images lie 9.7 Å apart. There, at one mean-value k-point, away from Γ, VASP relaxed 62 defect structures with PBEsol, and then, with r²SCAN, the best at each charge that the defect held. A relaxation stops, often at its first step in the second functional, once it is predicted to gain under 4 meV more in the first or 8 meV in the second (16 after its first step), and that gain is counted. One that runs out of steps may have up to 50 meV left. The size correction (after Kumagai and Oba) uses a static permittivity of 9.9. Of the structures in PBEsol, 40 began from random distortions, at charges of +3, +2, +1, 0, −1 and −2. Where PBEsol left other forms near the best there, the lowest few were relaxed in r²SCAN too. That stage found no clearly lower state that is counted.", "Only the nearest neighbours are listed, so longer bonds may be left out.", "Every value leaves out spin–orbit coupling, which in r²SCAN hardly changes the host's gap. It is strong in the 5d shell of Au, so any level or spin that involves that shell is less sure.", "The host was relaxed with its symmetry kept. On a coarser k-mesh that both codes took, VASP's gap with the supercell's PAW files differs from our DFT code's in HSE06 by +0.004 eV (+0.2%), and in DD-RSH-CAM by +0.025 eV (+1.0%).", "DD-RSH-CAM's share of exact exchange comes from the electronic permittivity in r²SCAN, and wasn't made self-consistent. Fitted to the screening in the random-phase approximation on r²SCAN's bands, its inverse range is 1.45 Å⁻¹.", "The search can still miss a lower structure. In 91 settled defects of a random sample, twelve further random starting structures at each charge that they held lowered the least energy at some Fermi level by over 0.1 eV in 11, in r²SCAN's first supercell. The median of those falls was 0.4 eV (17% of the gap), and the largest 1.9 eV. Counting unstable charges too, 27 of 424 states fell by over 0.1 eV. This record's values include no such further random structures.", "To scale any error here, 0.1 eV is 4.5% of this crystal's gap in HSE06. The tests and other runs of ours that the methods' notes cite mostly used earlier builds of the programs."], "on r²SCAN": ["Aligned by the mean electrostatic potential, HSE06's valence-band top lies 0.49 eV below r²SCAN's, and its conduction-band bottom 0.01 eV above r²SCAN's, whose gap is 1.72 eV with the supercell's settings. Unless it is said below, a deep level stays put while those edges move, so its depth changes by that edge's shift.", "With r²SCAN, VASP also relaxed the states that are stable or nearly so in a larger supercell, of 144 atoms whose images lie 12.7 Å apart, and corrected them likewise. That changed their energies by −0.35 eV at +3, −0.12 eV at +2, −0.03 eV at +1, −0.01 eV at 0, −0.02 eV at −1 and −0.04 eV at −2. The results include those changes, while the structures and the relaxation that follows a capture are the first cell's. Any other charge takes the change of the nearest one that was repeated. Counting from the valence-band top, the first cell alone gave (+2/+1) at 0.26 eV; (+1/0) at 0.80 eV; (0/−1) at 1.86 eV. Not all of that is settled.", "It isn't clear whether one of its orbitals shifts with a band edge from r²SCAN to HSE06, which leaves its level (+2/+1) unsettled.", "At a charge of −1, with two unpaired electrons and 59% of the atoms' spin on one Au and two C, it has 4 C at 2.14 Å, where Si had 4 C at 1.89 Å. At a charge of 0, with three unpaired electrons and 64% of the atoms' spin on one Au and three C, it has 4 C at 2.13 Å, where Si had 4 C at 1.89 Å. At a charge of +1, with two unpaired electrons and 61% of the atoms' spin on one Au and two C, it has 4 C at 2.11 Å, where Si had 4 C at 1.89 Å. At a charge of +2, with one unpaired electron and 70% of the atoms' spin on one Au and two C, it has 4 C at 2.10 Å, where Si had 4 C at 1.89 Å.", "At a charge of +1 the defect can capture an electron from the conduction-band bottom, which frees 1.40 eV. The atoms then move, by 0.5 amu^½ Å in mass-weighted distance, and give 0.21 eV to phonons, so the emission peaks at 1.19 eV. Of that relaxation, 0.10 eV is the correction for the cell's size, mostly for the ions' polarisation beyond it. The motion and its forces are only those within the cell. By the forces that set off that motion, the phonons' mean energy is 86 meV, and so the Huang–Rhys factor is 2.4. That makes the band 0.31 eV wide at half its height in the cold, and 0.33 eV at 300 K. The two states' parabolas cross 1.7 eV up, which is the classical barrier to capture without light. Any error in HSE06's gap passes into these energies. Stiff modes rule the phonons' mean energy, so the Huang–Rhys factor is a lower bound. This isn't the light of a transition within Au's own d or f shells, which wasn't calculated. In our tests of an earlier version of this method in GaN, emission peaks were 0.15 to 0.9 eV too low, or 4 to 26% of its gap.", "Where Au has a partly filled d or f shell, its levels are less sure, since r²SCAN misplaces such a shell.", "The energy at a charge of +2 turns on whether one of its orbitals shifts with a band edge from r²SCAN to HSE06, so neither that nor its levels are settled. Whether a charge more positive than +1 is stable isn't known, since that turns on an energy that this method can't give.", "These numbers aren't settled, and are only for information. With the Fermi level at the valence-band top, the formation energy came out at 4.74 eV at a charge of +3 and 4.70 eV at +2. Counted from the valence-band top, the runs put the level (+2/+1) at 0.34 eV.", "The size correction reaches 1.8 eV in the first supercell, so the energy at a charge of −3 is less sure.", "The chemical potentials rest on energies at 0 K in r²SCAN, by our DFT code, of the elements, the host and any competing phases, each relaxed within its symmetry and searched for lower magnetic states in small cells. Those phases were picked from lists of known and predicted crystals by earlier calculations and learned potentials' estimates, so one may have been missed. Unmeasured cells that seem to be only the host with a little of the guest weren't counted."], "on HSE06": ["Our DFT code then relaxed the perfect cell and eight of the defect's structures in HSE06, on the same lattice. The perfect cell's atoms hardly moved. The valence-band top is the perfect cell's highest level, moved by HSE06's step from its k-point to the true top, and the gap of 2.2 eV is HSE06's by our DFT code.", "At each structure's end our DFT code searched for a lower electronic state, with the net spin free. The atoms were held in that search, so it can miss a state that is lower only once they have moved. For the states that count it found none more than 0.03 eV lower.", "At a charge of +1 the defect was also relaxed from this hybrid's state at a charge of 0, with a further hole put on another C nearby, which gave no clearly lower state with that hole trapped.", "With r²SCAN, VASP also relaxed the states that are stable or nearly so in a larger supercell, of 144 atoms whose images lie 12.7 Å apart, and corrected them likewise. That changed their energies by −0.35 eV at +3, −0.12 eV at +2, −0.03 eV at +1, −0.01 eV at 0, −0.02 eV at −1 and −0.04 eV at −2. HSE06 wasn't run in that cell, and its energies at those charges are given the same changes. Any other charge takes the change of the nearest one that was repeated.", "As the Fermi level rises through the gap, the defect's charge goes from +2 to +1, then 0, then −1, then −2. (+2/+1) lies 0.08 eV above the valence-band top and 2.15 eV below the conduction-band bottom. (+1/0) lies 0.58 eV above the valence-band top and 1.65 eV below the conduction-band bottom. (0/−1) lies 1.64 eV above the valence-band top and 0.59 eV below the conduction-band bottom. (−1/−2) lies 2.18 eV above the valence-band top and 0.04 eV below the conduction-band bottom.", "Counting from the valence-band top, the study from r²SCAN's energies, in the same gap, has (+2/+1) at 0.35 eV; (+1/0) at 0.83 eV; (0/−1) at 1.84 eV. Not all of that study's levels are settled.", "At a charge of −1, with two unpaired electrons and 51% of the atoms' spin on one Au and two C, it has 4 C at 2.11 to 2.14 Å, where Si had 4 C at 1.89 Å. At a charge of 0, with three unpaired electrons and 63% of the atoms' spin on one Au and four C, it has 4 C at 2.12 Å, where Si had 4 C at 1.89 Å. At a charge of −2, with one unpaired electron and 54% of the atoms' spin on one Au and two C, it has 4 C at 2.14 Å, where Si had 4 C at 1.89 Å. At a charge of +1, with two unpaired electrons and 61% of the atoms' spin on one Au and three C, it has 4 C at 2.10 Å, where Si had 4 C at 1.89 Å. At a charge of +2, with one unpaired electron and 61% of the atoms' spin on one Au and two C, it has 4 C at 2.09 Å, where Si had 4 C at 1.89 Å.", "The defect's own relaxation in HSE06 gained 0.01 eV at +3, 0.01 eV at +2, 0.01 eV at +1, 0.01 eV at 0, 0.02 eV at −1, 0.01 eV at −2 and 0.00 eV at −3.", "At a charge of −1 the defect can capture a hole from the valence-band top, which frees 1.64 eV. The atoms then move, by 0.9 amu^½ Å in mass-weighted distance, and give 0.25 eV to phonons, so the emission peaks at 1.39 eV. Of that relaxation, 0.11 eV is the correction for the cell's size, mostly for the ions' polarisation beyond it. The motion and its forces are only those within the cell. By the forces that set off that motion, the phonons' mean energy is 81 meV, and so the Huang–Rhys factor is 3.0. That makes the band 0.33 eV wide at half its height in the cold, and 0.35 eV at 300 K. The two states' parabolas cross 2.0 eV up, which is the classical barrier to capture without light. Any error in HSE06's gap passes into these energies. Stiff modes rule the phonons' mean energy, so the Huang–Rhys factor is a lower bound. This isn't the light of a transition within Au's own d or f shells, which wasn't calculated. This hybrid's light, as it's calculated here, wasn't checked against measurement.", "Where Au has a partly filled d or f shell, its levels are less sure, since its starting structures and spins come from semilocal functionals, and a hybrid too can misplace such a shell. That near the valence-band top, and at so high a charge, (+2/+1) may not lie in the gap at all, given the error of the correction for the cell's size. That near the conduction-band bottom, and at so high a charge, (−1/−2) may not lie in the gap at all, given the error of the correction for the cell's size.", "The search can miss holes that are trapped on separate anions, and the hybrid was given a further start for them only where its notes say so, on one choice of atoms. So a state with several holes may lie lower than any here, by some tenths of an eV or more, which would move or add levels on the valence band's side.", "A further hole began with its spin parallel to the others. "], "on DD-RSH-CAM": ["Our DFT code then relaxed the perfect cell and eight of the defect's structures in DD-RSH-CAM, on the same lattice. The perfect cell's atoms hardly moved. The valence-band top is the perfect cell's highest level, moved by DD-RSH-CAM's step from its k-point to the true top, and the gap of 2.4 eV is DD-RSH-CAM's by our DFT code. DD-RSH-CAM's share of exact exchange falls from 100% at short range to 15% at long range, which is the inverse of the crystal's electronic permittivity, and is half way between at 0.3 Å.", "At each structure's end our DFT code searched for a lower electronic state, with the net spin free. The atoms were held in that search, so it can miss a state that is lower only once they have moved. For the states that count it found none more than 0.03 eV lower.", "At a charge of +1 the defect was also relaxed from this hybrid's state at a charge of 0, with a further hole put on another C nearby, which gave no clearly lower state with that hole trapped.", "With r²SCAN, VASP also relaxed the states that are stable or nearly so in a larger supercell, of 144 atoms whose images lie 12.7 Å apart, and corrected them likewise. That changed their energies by −0.35 eV at +3, −0.12 eV at +2, −0.03 eV at +1, −0.01 eV at 0, −0.02 eV at −1 and −0.04 eV at −2. DD-RSH-CAM wasn't run in that cell, and its energies at those charges are given the same changes. Any other charge takes the change of the nearest one that was repeated.", "As the Fermi level rises through the gap, the defect's charge goes from +2 to +1, then 0, then −1, then −2. (+2/+1) lies 0.22 eV above the valence-band top and 2.22 eV below the conduction-band bottom. (+1/0) lies 0.72 eV above the valence-band top and 1.72 eV below the conduction-band bottom. (0/−1) lies 1.83 eV above the valence-band top and 0.61 eV below the conduction-band bottom. (−1/−2) lies 2.36 eV above the valence-band top and 0.09 eV below the conduction-band bottom.", "Counting from the valence-band top, the study from r²SCAN's energies, in HSE06's gap of 2.2 eV, has (+2/+1) at 0.35 eV; (+1/0) at 0.83 eV; (0/−1) at 1.84 eV. That puts (+2/+1) 1.88 eV, (+1/0) 1.40 eV and (0/−1) 0.38 eV below HSE06's conduction-band bottom. Not all of that study's levels are settled.", "At a charge of −1, with two unpaired electrons and 52% of the atoms' spin on one Au and two C, it has 4 C at 2.11 to 2.16 Å, where Si had 4 C at 1.89 Å. At a charge of 0, with three unpaired electrons and 63% of the atoms' spin on one Au and four C, it has 4 C at 2.13 Å, where Si had 4 C at 1.89 Å. At a charge of −2, with one unpaired electron and 56% of the atoms' spin on one Au and two C, it has 4 C at 2.15 Å, where Si had 4 C at 1.89 Å. At a charge of +1, with two unpaired electrons and 62% of the atoms' spin on one Au and three C, it has 4 C at 2.10 to 2.13 Å, where Si had 4 C at 1.89 Å. At a charge of +2, with one unpaired electron and 61% of the atoms' spin on two C and one Au, it has 4 C at 2.10 Å, where Si had 4 C at 1.89 Å.", "The defect's own relaxation in DD-RSH-CAM gained 0.01 eV at +3, 0.01 eV at +2, 0.01 eV at +1, 0.00 eV at 0, 0.03 eV at −1, 0.01 eV at −2 and 0.00 eV at −3.", "At a charge of +1 the defect can capture an electron from the conduction-band bottom, which frees 1.72 eV. The atoms then move, by 0.5 amu^½ Å in mass-weighted distance, and give 0.23 eV to phonons, so the emission peaks at 1.49 eV. Of that relaxation, 0.10 eV is the correction for the cell's size, mostly for the ions' polarisation beyond it. The motion and its forces are only those within the cell. By the forces that set off that motion, the phonons' mean energy is 81 meV, and so the Huang–Rhys factor is 2.9. That makes the band 0.32 eV wide at half its height in the cold, and 0.34 eV at 300 K. The two states' parabolas cross 2.4 eV up, which is the classical barrier to capture without light. Any error in DD-RSH-CAM's gap passes into these energies. Stiff modes rule the phonons' mean energy, so the Huang–Rhys factor is a lower bound. This isn't the light of a transition within Au's own d or f shells, which wasn't calculated. This hybrid's light, as it's calculated here, wasn't checked against measurement.", "Where Au has a partly filled d or f shell, its levels are less sure, since its starting structures and spins come from semilocal functionals, and a hybrid too can misplace such a shell. That near the valence-band top, and at so high a charge, (+2/+1) may not lie in the gap at all, given the error of the correction for the cell's size. That near the conduction-band bottom, and at so high a charge, (−1/−2) may not lie in the gap at all, given the error of the correction for the cell's size.", "The search can miss holes that are trapped on separate anions, and the hybrid was given a further start for them only where its notes say so, on one choice of atoms. So a state with several holes may lie lower than any here, by some tenths of an eV or more, which would move or add levels on the valence band's side.", "A further hole began with its spin parallel to the others. "]}, "run_times": ["HSE06 single point, with a search for lower states, in our DFT code (72 atoms): 85 s on 8 vCPUs (AMD EPYC).", "HSE06 relaxation, with a search for lower states, in our DFT code, 2 runs (72 atoms): 34 to 1,617 s each on 8 vCPUs (AMD EPYC, Intel Xeon).", "HSE06 band edges of the host in our DFT code (2 atoms): 5 s on 16 vCPUs (AMD EPYC).", "HSE06 relaxation, with a search for lower states, in our DFT code, 7 runs (72 atoms): 12 to 30 s each on one H200.", "DD-RSH-CAM single point, with a search for lower states, in our DFT code (72 atoms): 107 s on 8 vCPUs (AMD EPYC).", "DD-RSH-CAM relaxation, with a search for lower states, in our DFT code, 2 runs (72 atoms): 48 to 2,004 s each on 8 vCPUs (AMD EPYC, Intel Xeon).", "DD-RSH-CAM band edges of the host in our DFT code (2 atoms): 7 s on 16 vCPUs (AMD EPYC).", "DD-RSH-CAM relaxation, with a search for lower states, in our DFT code, 7 runs (72 atoms): 27 to 68 s each on one H200.", "HSE06 single point, with a search for lower states, in our DFT code (72 atoms): 16 s on one H200.", "DD-RSH-CAM single point, with a search for lower states, in our DFT code (72 atoms): 32 s on one H200.", "HSE06 single point of a reference in our DFT code, 2 runs (1 to 2 atoms): 7 to 13 s each on 8 vCPUs (AMD EPYC).", "r²SCAN single point, with a search for lower states, in our DFT code, 5 runs (72 atoms): 24 to 90 s each on 8 vCPUs (AMD EPYC, Intel Xeon).", "r²SCAN single point of a reference in our DFT code, 2 runs (1 to 2 atoms): 2 to 3 s each on 8 vCPUs (AMD EPYC)."]}